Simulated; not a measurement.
{"formula": "Y4O4Te3", "space_group": "Amm2", "property": "Bader charges", "method": {"name": "r²SCAN, with Bader's analysis of the density", "program": "our DFT code", "known_error": "In our tests on over 100 crystals, our DFT code's and VASP's mean charges of an element differed by 0.01 e in the median, and by about 0.3 e at most, in perchlorates, where our DFT code's match a calculation with all the electrons."}, "notes": ["Sites are numbered by element in the order of the structure's list, and are given only where an element's atoms differ by 0.05 e or more.", "A Bader charge is not an oxidation state: in a salt it's usually smaller, and in an alloy it also counts how the atoms share the space.", "Our own script averages the atoms' charges, and gives any maximum of the density on a bond between two like atoms of a non-metal or metalloid to those atoms.", "The values leave out spin–orbit coupling."], "values": {"mean_charges_e": {"Y": 2.13, "O": -1.45, "Te": -0.9}, "charges_of_unlike_sites_e": {"Te1": -1.12, "Te2": -0.79}, "mean_basin_volumes_Å3": {"Y": 14.0, "O": 14.8, "Te": 36.1}}, "structure": {"cell": {"a": 8.764, "b": 3.943, "c": 12.937}, "sites": [["Y", "2a", 0, 0, 0], ["Y", "2b", 0.5, 0, 0.0174], ["Y", "4c", 0.2391, 0, 0.6583], ["O", "2a", 0, 0, 0.5751], ["O", "2b", 0.5, 0, 0.6037], ["O", "4c", 0.245, 0, 0.0743], ["Te", "2a", 0, 0, 0.2959], ["Te", "4c", 0.3409, 0, 0.3462]], "relaxed_in": "r²SCAN", "starting_structure": "a calculated one from the Alexandria database"}, "ground_state": {"method": "r²SCAN", "program": "our DFT code", "energy_above_hull_meV_per_atom": 105, "magnetic_order": "none"}, "notes_on_the_results": {"notes": ["The remaining notes are on the crystal's structure and ground state.", "At its size, the gap in r²SCAN is typically 20 to 40% too narrow, by our tests, and can be under half the real one."]}, "run_times": {"this_property": ["Our DFT code, r²SCAN single point with Bader charges (11 atoms, 240 k-points): 39 s on 4 vCPUs (AMD EPYC)."]}}